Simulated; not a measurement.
{"step": "cyclo[CCCH2CH2CCHCH2CH2]* → cyclo[CCCH2CH2CCCH2CH2]* + H*", "face": "Ir(211)", "about": "Part of a network of reactions for the thermal atomic layer deposition of Ir on itself. The slab was cut from the crystal at rev-vdW-DF2's lattice (a = 3.859 Å), and is 8.5 Å thick, with its lowest 50% of atoms held. It has (111) terraces three atoms wide, between (100) steps. In rev-vdW-DF2's tests of this slab with Cl, CO and an adatom, a finer k-mesh than the energies' moved an energy of adsorption by up to 0.008 eV (0.4%), a wider cell (where the site was the same) by 0.009 eV (0.5%), and more held layers by 0.02 eV (1.2%), where the percentages are of those energies' mean size.", "method": "Plane-wave PAW DFT in our DFT code. rev-vdW-DF2 made the structures and vibrations, from starts that learned potentials proposed, and r²SCAN+rVV10, optB88-vdW and RPBE are single points on those structures. optB88-vdW is close kin to rev-vdW-DF2, so their agreement shows little, and RPBE has no dispersion, so it binds large fragments too weakly. A star marks what is adsorbed. Each fragment is alone in its cell on a clean face, where a film that grows is crowded and rough. Energies are electronic, with no zero-point energy unless they say so. The slab is Ir72, with its lowest 36 atoms held, in a cell of 1.09 nm² by 25 Å, with a dipole correction. Its k-mesh is 2×2 shifted for structures and 3×3 shifted for energies, which are extrapolated from a Gaussian smearing of 0.2 eV. Each energy had a search for lower electronic states. rev-vdW-DF2's also tested for a magnet, and the other methods have spin only where it found one. Wavenumbers are with the slab held still, so by the reduced mass the stretch of a bond to one of its atoms is too low, by up to about half where that atom is much the lighter. Reactants and products are each at their lowest found, and apart, from runs that aren't among those timed here. Atoms count as bonded within 1.22 times the sum of their covalent radii plus 0.1 Å, and hollows of different stacking aren't told apart.", "search": "The learned potential PET-MAD began 18 scans and 40 guesses with the bonds half made, and refined the lowest, which it also tried at 24 other places. Another learned potential climbed from 32 copies of the lowest tops. DFT tried 3 of the lowest paths, and a lower one may exist. Moves between sites and conformers are taken to be faster than the step. One calculator jumped between all these structures, which is the likely cause of any warning on its trajectory's energy.", "known_errors": ["Against 15 barriers of small molecules on Ru, Rh, Ir and NiAl, derived from measurements (three are those of functionals that match molecular beams, one of them RPBE), the mean absolute error was 0.41 eV (46% of the mean size) in rev-vdW-DF2, 0.50 (55%) in r²SCAN+rVV10, 0.35 (39%) in optB88-vdW and 0.16 (18%) in RPBE. On average rev-vdW-DF2 put the 7 from the gas 0.56 eV (77%) too low, the 5 splittings on the surface 0.29 eV (31%) too low and the 3 recombinations 0.28 eV (22%) too high. In rev-vdW-DF2, 29 differences between them of over 0.2 eV (0.87 on average) were 58% off, and 86% had the right sign. So rev-vdW-DF2 missed our pass mark (0.2 eV and 25%, with differences under 50% off and 85% right in sign). RPBE met it. Trends between faces are barely tested. No measured case had a halogen, a precursor or a large ligand, or was on Mo or a silicide.", "A random 162 steps were searched again on PET-MAD alone, about three times as hard and from another seed. In rev-vdW-DF2 its top was over 0.1 eV lower (about 14% of a typical barrier) in 24, and that much higher in 11. Only 10 of the lower ones were converged saddles that lead to the products, and those were at most 0.5 eV lower.", "As a test of the program alone, VASP made r²SCAN+rVV10 single points on the same structures for 1099 steps of smaller fragments without spin. Its barriers differed from our DFT code's by a mean 0.004 eV (0.6% of their mean size), and by at most 0.03."], "outcome": "The top is a saddle that was converged on DFT's forces, with a negative curvature along its mode. DFT relaxations from its two sides gave the structures before and after it. Those could stop at 0.05 eV/Å, so either may be a shelf and no true minimum.", "top_above_the_reactants_eV": {"rev-vdW-DF2": 1.4, "r²SCAN+rVV10": 1.4, "optB88-vdW": 1.48, "RPBE": 1.44, "range": "0.08 eV, 6% of their mean size (0.08 eV without RPBE)"}, "reaction_energy_eV": {"rev-vdW-DF2": 0.1, "r²SCAN+rVV10": -0.05, "optB88-vdW": 0.26, "RPBE": 0.68, "range": "0.73 eV, 268% of their mean size (0.31 eV without RPBE)", "signs": "differ"}, "rates": {"about": "By transition-state theory, at kT/h over the highest in free energy of the top and the two sides, with no tunnelling, diffusion or count of equivalent paths. Where two fragments meet, a constant is per site, and is to be multiplied by both coverages. The adsorbate's atoms vibrate harmonically on a rigid slab, with imaginary modes and those under 50 cm⁻¹ raised to that, which understates the entropy of what is loosely bound.", "°C": [200, 300, 400], "forward": {"rev-vdW-DF2_zero_point_change_to_the_top_eV": -0.17, "rev-vdW-DF2_prefactor_over_the_top_at_300_°C_per_s": "4.0e+13", "log10_rate_constant_per_s": {"rev-vdW-DF2": [0.5, 2.9, 4.5], "r²SCAN+rVV10": [0.4, 2.8, 4.5], "optB88-vdW": [-0.5, 2.1, 3.9], "RPBE": [0.0, 2.5, 4.2], "range": [1.0, 0.8, 0.6], "range_without_RPBE": [1.0, 0.8, 0.6]}}, "backward": {"rev-vdW-DF2_zero_point_change_to_the_top_eV": 0.01, "rev-vdW-DF2_prefactor_over_the_top_at_300_°C_per_s": "3.1e+13", "log10_rate_constant_per_s": {"rev-vdW-DF2": [-0.4, 2.0, 3.8], "r²SCAN+rVV10": [-2.1, 0.7, 2.6], "optB88-vdW": [0.3, 2.7, 4.3], "RPBE": [5.2, 6.7, 7.8], "range": [7.3, 6.0, 5.2], "range_without_RPBE": [2.4, 2.0, 1.7]}}}, "in_rev-vdW-DF2": {"apart": {"cyclo[CCCH2CH2CCHCH2CH2]*": "C to 2 Ir (×3); C to 1 Ir", "cyclo[CCCH2CH2CCCH2CH2]*": "C to 2 Ir (×4)", "H*": "H to 2 Ir"}, "along_the_path": {"before": {"eV_against_the_top_on_the_structures_mesh": -0.04, "parting_C9–H10_Å": 1.21, "bonded": "C to 1 Ir; C to 2 Ir (×3); H to 1 Ir"}, "top": {"eV_against_the_top_on_the_structures_mesh": 0.0, "parting_C9–H10_Å": 1.42, "bonded": "C to 2 Ir (×4); H to 1 Ir"}, "after": {"eV_against_the_top_on_the_structures_mesh": -0.82, "parting_C9–H10_Å": 2.87, "bonded": "C to 2 Ir (×4); H to 2 Ir"}}, "at_the_top": {"bonds_to_the_slab_Å": {"C1–Ir(s)": [2.01, 2.42], "C2–Ir(s)": [2.1, 2.21], "C9–Ir(s)": [2.14, 2.18], "H10–Ir(s)": [1.69], "C11–Ir(s)": [2.06, 2.21]}, "own_bonds_Å": {"C1–C2": 1.36, "C2–C3": 1.5, "C3–C6": 1.57, "C6–C9": 1.54, "C9–C11": 1.45, "C11–C12": 1.52, "C1–C15": 1.49, "C12–C15": 1.57}, "bader_charge_e": -0.41, "bader_charges_e": {"C1": -0.21, "C2": -0.21, "C3": 0.08, "C6": 0.05, "C9": -0.22, "C11": -0.19, "C12": 0.04, "C15": 0.06}, "work_function_eV": {"clean": 5.53, "with_it": 4.25}, "d_band_centre_of_the_bonded_atoms_when_clean_eV": -2.0, "largest_move_of_a_slab_atom_Å": 0.18, "wavenumbers_cm-1": "608i 86 110 144 166 188 236 256 293 372 395 448 481 558 577 615 622 711 748 809 817 839 882 929 975 1006 1034 1070 1135 1142 1164 1192 1229 1255 1272 1288 1294 1411 1415 1424 1435 1560 1874 2906 2923 2928 2931 2981 2988 2998 3002", "structure_Å": "C1 0.00 0.00 1.63; C2 1.17 0.69 1.64; C3 2.30 0.80 2.61; H4 3.11 1.40 2.18; H5 1.98 1.27 3.56; C6 2.81 -0.67 2.89; H7 3.86 -0.61 3.21; H8 2.24 -1.10 3.73; C9 2.69 -1.59 1.67; H10 3.87 -2.37 1.77; C11 1.47 -2.29 1.33; C12 0.30 -2.42 2.29; H13 -0.34 -3.25 1.96; H14 0.70 -2.70 3.28; C15 -0.58 -1.13 2.42; H16 -1.61 -1.34 2.09; H17 -0.64 -0.80 3.47; Ir(s) 1.74 -0.53 0.03; Ir(s) -0.34 1.30 0.14; Ir(s) 4.00 -2.21 0.10; Ir(s) 1.48 -3.11 -0.56"}}, "run_times": ["a search for a fragment's poses with the learned potential PET-MAD (89 atoms): 551 s on 16 vCPUs (Intel Xeon).", "a search for a step's saddles with the learned potential PET-MAD (89 atoms): 961 s on 16 vCPUs (AMD EPYC).", "rev-vdW-DF2 search for a saddle and its ends in our DFT code, with the learned potential PET-MAD choosing the steps, 2 runs (89 atoms): 504 to 604 s each on 16 vCPUs (AMD EPYC).", "rev-vdW-DF2 relaxation of a slab in our DFT code (72 atoms): 37 s on 16 vCPUs (AMD EPYC).", "rev-vdW-DF2 single point on a slab in our DFT code, with a search for lower electronic states, 3 runs (72 to 89 atoms): 23 to 533 s each on 16 vCPUs (AMD EPYC, Intel Xeon).", "r²SCAN+rVV10 single point on a slab in our DFT code, with a search for lower electronic states, 2 runs (72 to 89 atoms): 120 to 180 s each on 16 vCPUs (AMD EPYC).", "optB88-vdW single point on a slab in our DFT code, with a search for lower electronic states, 2 runs (72 to 89 atoms): 48 to 187 s each on 16 vCPUs (AMD EPYC, Intel Xeon).", "RPBE single point on a slab in our DFT code, with a search for lower electronic states, 2 runs (72 to 89 atoms): 37 to 53 s each on 16 vCPUs (AMD EPYC).", "searches for saddles and their ends with a learned potential, and not DFT (89 atoms): 13 s on one shared H100.", "rev-vdW-DF2 force constants of an adsorbate by finite differences in our DFT code, 3 runs (89 atoms): 707 to 1,183 s each on 16 vCPUs (AMD EPYC, Intel Xeon)."]}